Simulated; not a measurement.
{"formula": "Ga2Se3", "space_group": "Cc", "property": "relaxed structure and ground state", "method": {"name": "PBEsol", "program": "VASP 6.6.1", "in_general": "The crystal is relaxed with density functional theory in VASP, a plane-wave PAW code, using PBEsol, a GGA functional, with spin. DFT starts from a learned potential's guess (PET-MAD or PET-OMat) where that lies near the starting structure, and from the starting structure too where the guess goes far. A few collinear magnetic orders are tried wherever a moment survives, and the relaxation keeps the starting symmetry unless such an order lowers it. All this is at 0 K, for perfectly ordered crystals, without zero-point energy, spin–orbit coupling, a Hubbard U or long-range dispersion forces. VASP gives the energies, forces and stresses, and our own optimiser moves the atoms and the cell, with the stress corrected for the finite cutoff."}, "structure": {"cell": {"a": 6.658, "b": 11.678, "c": 6.641, "beta": 108.72}, "sites": [["Ga", "4a", 0, 0.0855, 0], ["Ga", "4a", 0.0306, 0.2514, 0.5039], ["Se", "4a", 0.129, 0.4175, 0.3575], ["Se", "4a", 0.1406, 0.2623, 0.8928], ["Se", "4a", 0.1706, 0.078, 0.3876]], "relaxed_in": "PBEsol", "starting_structure": "a measured one from the Crystallography Open Database", "before_relaxation": {"space_group": "Cc", "cell": {"a": 6.66, "b": 11.65, "c": 6.66, "beta": 108.12}, "sites": [["Ga", "4a", 0, 0.0798, 0], ["Ga", "4a", 0.0301, 0.2568, 0.5033], ["Se", "4a", 0.1312, 0.4207, 0.3632], ["Se", "4a", 0.1411, 0.2572, 0.8927], ["Se", "4a", 0.1678, 0.0818, 0.3884]]}}, "values": {"volume_Å3_per_atom": 24.45, "density_g_per_cm3": 5.11, "formation_energy_eV_per_atom": -0.556, "band_gap_eV": 1.05, "least_direct_gap_eV": 1.05, "magnetic_order": "none"}, "measured": ["Measured at an unlisted temperature: a = 6.660 Å, b = 11.650 Å, c = 6.660 Å and β = 108.12° (Acta Crystallographica C 39, 968, 1983; COD 2020137). The relaxed volume is 0.4% smaller. In the measured cell, the relaxed fractional coordinates put every atom within 0.07 Å of its measured place."], "notes_on_the_results": {"notes": ["Relaxed Ga₂Se₃: space group Cc, 10 atoms in the primitive cell, 24.45 Å³ per atom, 5.11 g/cm³", "Neighbours: Ga1 has 4 Se (1 at 2.34 and 3 at 2.46 Å) [GaSe₄ tetrahedron, angles 101 to 120°]. Ga2 has 4 Se at 2.36 to 2.47 Å [GaSe₄ tetrahedron, angles 104 to 111°]. Se1 has 2 Ga at 2.34 and 2.36 Å (103° apart). Se2 has 3 Ga (1 at 2.45, 1 at 2.46 and 1 at 2.47 Å). Se3 has 3 Ga at 2.46 Å. The shortest Ga–Ga distance is 3.67 Å.", "Formation energy: −0.556 eV per atom, from α-Ga (space group Cmce) and trigonal Se (space group P3_121).", "Magnetism: no moments survive from a start with parallel spins.", "Band gap (PBEsol): 1.05 eV, direct, at Γ."]}, "run_times": {"this_calculation": ["VASP, PBEsol single point, 2 runs (10 atoms): 24 s (3×3×3 k-mesh, spin-polarised, light settings) and 33 s (100 k-points) on 16 vCPUs (Intel Xeon).", "The learned potential PET-OMat, finite-difference Hessian to precondition DFT's relaxation (10 atoms): 8 s on 4 vCPUs (AMD EPYC).", "VASP, PBEsol relaxation (10 atoms, 3×3×3 k-mesh, 4 steps): 50 s on 16 vCPUs (Intel Xeon).", "VASP, PBEsol single point with band energies (10 atoms, 36 k-points, bands at 80 k-points): 61 s on 16 vCPUs (Intel Xeon).", "Together these used 45 vCPU-minutes."]}}